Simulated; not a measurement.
{"formula": "In4As3P", "space_group": "Pmm2", "property": "spin–orbit splittings at the band edges", "method": {"name": "r²SCAN with spin–orbit coupling", "program": "dft", "known_error": "In our tests on 11 semiconductors with no atom heavier than tellurium, r²SCAN's split-off energies were typically 5% under the measured ones (in Carrier and Wei, arXiv:cond-mat/0403409), while its gaps are usually too narrow, and its spin splittings have had only one test against measurement (Sakano et al., arXiv:1205.3005)."}, "notes": ["The bands, and so the gap, were made self-consistent with spin–orbit coupling, with no atom moved."], "caution": "The crystal's structure or ground state is in some doubt; see the notes after the results.", "values": {"r²SCAN_gap_without_the_coupling_eV": 0.36, "r²SCAN_gap_with_the_coupling_eV": 0.28, "valence_top_at": "Γ", "conduction_bottom_at": "Γ", "valence_split_off_energy_eV": 0.28, "valence_spin_splitting_meV": 0, "valence_spin_splitting_coefficient_α_eV_Å": "under 0.05", "conduction_spin_splitting_meV": 0, "conduction_spin_splitting_coefficient_α_eV_Å": "under 0.05"}, "structure": {"cell": {"a": 4.264, "b": 8.531, "c": 6.032}, "sites": [["In", "1a", 0, 0, 0], ["In", "1b", 0, 0.5, 0.0153], ["In", "2h", 0.5, 0.2559, 0.4997], ["As", "1c", 0.5, 0, 0.2544], ["As", "2g", 0, 0.2536, 0.7538], ["P", "1d", 0.5, 0.5, 0.2533]], "relaxed_in": "r²SCAN+rVV10", "starting_structure": "a calculated one from the Materials Project"}, "ground_state": {"method": "r²SCAN+rVV10", "program": "dft", "energy_above_hull_meV_per_atom": 2, "magnetic_order": "none"}, "notes_on_the_results": {"notes": ["Without the coupling, the valence edge at Γ has three levels within 36 meV. With it, the second pair of levels there lies 26 meV lower than the first, and the third 296 meV lower. That fits one threefold level which the crystal field has split, with a split-off energy of 282 meV, though the levels' orbitals weren't examined.", "Without the coupling, the conduction edge isn't a threefold level that lies clear of the other bands, so it gets no split-off energy.", "Spins at the valence edge: the band's two branches lie within 1 meV of each other. Near Γ they have no splitting that is linear in k, or one with a coefficient under 0.05 eV Å.", "Spins at the conduction edge: the band's two branches lie within 1 meV of each other. Near Γ they have no splitting that is linear in k, or one with a coefficient under 0.05 eV Å.", "The remaining notes are on the crystal's structure and ground state.", "In r²SCAN+rVV10, a gap as narrow as this crystal's is often half the real one, or less."]}, "run_times": {"this_property": ["r²SCAN single point, 2 runs (8 atoms): 4 s (54 k-points) and 9 s (180 k-points) on 4 vCPUs (AMD EPYC).", "r²SCAN single point with band energies (8 atoms, 108 k-points, bands at 135 k-points): 12 s on 16 vCPUs (AMD EPYC).", "r²SCAN single point with band energies, 2 runs (8 atoms, 108 k-points): 7 s (bands at 5 k-points) and 10 s (bands at 17 k-points) on 4 vCPUs (AMD EPYC).", "r²SCAN+SOC single point with band energies (8 atoms, 80 k-points, with a search for the band edges): 1.7 min on 16 vCPUs (AMD EPYC).", "Together these used 32 vCPU-minutes."]}}